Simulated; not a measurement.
{"formula": "Ta2VC2", "space_group": "C2/m", "property": "plasma frequency and Fermi velocity", "method": {"name": "r²SCAN", "program": "The DFT code and BoltzTraP2 26.3.1", "known_error": "In our tests on 28 metals, its plasma frequencies missed the measured ones by 13% in the median and were mostly too high, most of all in the magnets Fe and FeSn, at 1.7 and 2.6 times the measured."}, "notes": ["BoltzTraP2 interpolated the bands from 1257 irreducible k-points. The sums over the Fermi surface are at 300 K, without spin–orbit coupling. The plasma frequency is Drude's, unscreened. All electrons are taken to have one mean free path λ, which isn't calculated. Correlations that make electrons heavier are left out."], "structure": {"cell": {"a": 9.738, "b": 4.483, "c": 6.009, "beta": 113.35}, "sites": [["Ta", "4i", 0.0163, 0, 0.2637], ["Ta", "4i", 0.3275, 0, 0.9049], ["V", "4i", 0.3515, 0, 0.4006], ["C", "4i", 0.1681, 0, 0.0869], ["C", "4i", 0.4966, 0, 0.7443]], "relaxed_in": "r²SCAN", "starting_structure": "a calculated one from the Alexandria database"}, "values": {"plasma_frequency_eV": 3.89, "rms_fermi_velocity_1e5_m_per_s": 4.23, "resistivity_times_mean_free_path_1e-16_ohm_m2": 14.6, "lowest_plasma_frequency_eV": 3.16, "highest_plasma_frequency_eV": 4.46, "resistivity_times_mean_free_path_along_best_axis_1e-16_ohm_m2": 11.8, "resistivity_times_mean_free_path_along_worst_axis_1e-16_ohm_m2": 19.7}, "ground_state": {"method": "r²SCAN", "program": "dft", "energy_above_hull_meV_per_atom": 43, "magnetic_order": "none"}, "notes_on_the_results": {"notes": ["The plasma frequency is 4.46 eV at 30° from c, 3.94 at 30° from the normal to the bc plane and 3.16 along b, with a root mean square of 3.89.", "The resistivity times λ is 11.8 × 10⁻¹⁶ Ω m² at 31° from a, 14.4 at 31° from the normal to the ab plane and 19.7 along b, with a harmonic mean of 14.6."]}, "run_times": {"this_property": ["r²SCAN single point with band energies, 5 runs (10 atoms, 420 k-points): from 10 s (bands at 168 k-points) to 20 s (bands at 1,257 k-points) on 16 vCPUs (AMD EPYC), summing to 67 s.", "BoltzTraP2, band interpolation and Boltzmann transport, 3 runs (10 atoms, 4 bands): from 4 s (168 irreducible k-points) to 8 s (1,257 irreducible k-points) on 4 vCPUs (AMD EPYC), summing to 16 s.", "Together these used 19 vCPU-minutes."]}}